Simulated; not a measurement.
{"formula": "Sr6Ca2Mn5Fe3O24", "space_group": "P2", "property": "electric field gradients and quadrupole couplings", "method": {"name": "r²SCAN+U (U = 1.7 eV on Mn and 2.5 eV on Fe)", "program": "dft", "known_error": "In our tests on 74 crystals, none a known magnet or with a U, 83 quadrupole couplings lay typically 10% from the measured ones, but small ones can be far off, and in four salts with nearly degenerate d orbitals Fe's Mössbauer splittings were mostly 1.6 to 3 times too large."}, "notes": ["The gradients are for atoms at rest. Vzz is the tensor's principal value of largest size. A coupling is the size of eQVzz/h, for the isotope's tabulated quadrupole moment Q (Stone, IAEA, INDC(NDS)-0833, 2021). A site's number counts its element's sites in the structure's order.", "The gradients are those of the magnetic state, whose order, uneven filling of the orbitals or slight distortion can give a site a gradient or an asymmetry that the structure's symmetry forbids. Where it makes a site's atoms differ, the largest is given. An NQR line leaves out the hyperfine field of that order, which would split it.", "The remaining notes are on the crystal's structure and ground state.", "r²SCAN+U can choose the wrong magnetic order, or give one to a crystal that really has none."], "caution": "Some of these results are doubtful; see the notes after them.", "values": {"sites": {"Sr1": {"Vzz_1e21_V_per_m2": -1.36, "asymmetry": 0.18, "isotope": "87Sr", "quadrupole_coupling_size_MHz": 10.0, "highest_NQR_line_MHz": 1.67}, "Sr2": {"Vzz_1e21_V_per_m2": -1.92, "asymmetry": 0.12, "isotope": "87Sr", "quadrupole_coupling_size_MHz": 14.1, "highest_NQR_line_MHz": 2.35}, "Sr3": {"Vzz_1e21_V_per_m2": -1.28, "asymmetry": 0.18, "isotope": "87Sr", "quadrupole_coupling_size_MHz": 9.42, "highest_NQR_line_MHz": 1.57}, "Ca": {"Vzz_1e21_V_per_m2": -1.12, "asymmetry": 0.19, "isotope": "43Ca", "quadrupole_coupling_size_MHz": 1.11, "highest_NQR_line_MHz": 0.236}, "Mn1": {"Vzz_1e21_V_per_m2": -2.88, "asymmetry": 0.26, "Vzz_axis": "along c (towards a neighbouring O)", "isotope": "55Mn", "quadrupole_coupling_size_MHz": 23.0, "highest_NQR_line_MHz": 6.81}, "Mn2": {"Vzz_1e21_V_per_m2": 0.51, "asymmetry": 0.34, "Vzz_axis": "along b (towards a neighbouring O)", "isotope": "55Mn", "quadrupole_coupling_size_MHz": 4.08, "highest_NQR_line_MHz": 1.2}, "Mn3": {"Vzz_1e21_V_per_m2": 2.53, "asymmetry": 0.06, "Vzz_axis": "along c (towards a neighbouring O)", "isotope": "55Mn", "quadrupole_coupling_size_MHz": 20.2, "highest_NQR_line_MHz": 6.05}, "Mn4": {"Vzz_1e21_V_per_m2": -0.83, "asymmetry": 1.0, "isotope": "55Mn", "quadrupole_coupling_size_MHz": 6.63, "highest_NQR_line_MHz": 1.76}, "Mn5": {"Vzz_1e21_V_per_m2": -2.43, "asymmetry": 0.22, "Vzz_axis": "towards a neighbouring O", "isotope": "55Mn", "quadrupole_coupling_size_MHz": 19.4, "highest_NQR_line_MHz": 5.77}, "Fe1": {"Vzz_1e21_V_per_m2": null}, "Fe2": {"Vzz_1e21_V_per_m2": -0.56, "asymmetry": 0.24}, "Fe3": {"Vzz_1e21_V_per_m2": null}, "O1": {"Vzz_1e21_V_per_m2": 12.3, "asymmetry": 0.09, "isotope": "17O", "quadrupole_coupling_size_MHz": 7.59, "highest_NQR_line_MHz": 2.27}, "O2": {"Vzz_1e21_V_per_m2": 12.3, "asymmetry": 0.04, "isotope": "17O", "quadrupole_coupling_size_MHz": 7.59, "highest_NQR_line_MHz": 2.28}, "O3": {"Vzz_1e21_V_per_m2": 12.2, "asymmetry": 0.04, "isotope": "17O", "quadrupole_coupling_size_MHz": 7.52, "highest_NQR_line_MHz": 2.26}, "O4": {"Vzz_1e21_V_per_m2": 12.2, "asymmetry": 0.09, "isotope": "17O", "quadrupole_coupling_size_MHz": 7.56, "highest_NQR_line_MHz": 2.26}, "O5": {"Vzz_1e21_V_per_m2": 12.2, "asymmetry": 0.1, "isotope": "17O", "quadrupole_coupling_size_MHz": 7.55, "highest_NQR_line_MHz": 2.26}, "O6": {"Vzz_1e21_V_per_m2": 12.1, "asymmetry": 0.07, "isotope": "17O", "quadrupole_coupling_size_MHz": 7.48, "highest_NQR_line_MHz": 2.24}, "O7": {"Vzz_1e21_V_per_m2": 14.0, "asymmetry": 0.06, "isotope": "17O", "quadrupole_coupling_size_MHz": 8.65, "highest_NQR_line_MHz": 2.59}, "O8": {"Vzz_1e21_V_per_m2": 13.4, "asymmetry": 0.01, "isotope": "17O", "quadrupole_coupling_size_MHz": 8.29, "highest_NQR_line_MHz": 2.49}, "O9": {"Vzz_1e21_V_per_m2": 12.3, "asymmetry": 0.06, "isotope": "17O", "quadrupole_coupling_size_MHz": 7.62, "highest_NQR_line_MHz": 2.29}, "O10": {"Vzz_1e21_V_per_m2": 11.5, "asymmetry": 0.11, "isotope": "17O", "quadrupole_coupling_size_MHz": 7.12, "highest_NQR_line_MHz": 2.13}, "O11": {"Vzz_1e21_V_per_m2": 12.2, "asymmetry": 0.04, "isotope": "17O", "quadrupole_coupling_size_MHz": 7.57, "highest_NQR_line_MHz": 2.27}, "O12": {"Vzz_1e21_V_per_m2": 11.6, "asymmetry": 0.15, "isotope": "17O", "quadrupole_coupling_size_MHz": 7.2, "highest_NQR_line_MHz": 2.15}, "O13": {"Vzz_1e21_V_per_m2": 12.0, "asymmetry": 0.1, "isotope": "17O", "quadrupole_coupling_size_MHz": 7.41, "highest_NQR_line_MHz": 2.22}, "O14": {"Vzz_1e21_V_per_m2": 13.3, "asymmetry": 0.07, "isotope": "17O", "quadrupole_coupling_size_MHz": 8.24, "highest_NQR_line_MHz": 2.47}, "O15": {"Vzz_1e21_V_per_m2": 12.2, "asymmetry": 0.06, "isotope": "17O", "quadrupole_coupling_size_MHz": 7.55, "highest_NQR_line_MHz": 2.26}, "O16": {"Vzz_1e21_V_per_m2": 12.4, "asymmetry": 0.09, "isotope": "17O", "quadrupole_coupling_size_MHz": 7.68, "highest_NQR_line_MHz": 2.3}}}, "structure": {"cell": {"a": 7.581, "b": 7.643, "c": 7.603, "beta": 90}, "sites": [["Sr", "2e", 0.2493, 0, 0.7505], ["Sr", "2e", 0.2493, 0.5008, 0.2492], ["Sr", "2e", 0.2488, 0.5008, 0.7507], ["Ca", "2e", 0.2475, 0.9998, 0.2478], ["Mn", "1a", 0, 0.2487, 0], ["Mn", "1a", 0, 0.7523, 0], ["Mn", "1b", 0, 0.752, 0.5], ["Mn", "1c", 0.5, 0.2486, 0], ["Mn", "1c", 0.5, 0.7523, 0], ["Fe", "1b", 0, 0.2486, 0.5], ["Fe", "1d", 0.5, 0.2484, 0.5], ["Fe", "1d", 0.5, 0.7522, 0.5], ["O", "1a", 0, 0.0001, 0], ["O", "1a", 0, 0.5009, 0], ["O", "1b", 0, 0.502, 0.5], ["O", "1b", 0, 0.9988, 0.5], ["O", "1c", 0.5, 0.0009, 0], ["O", "1c", 0.5, 0.5005, 0], ["O", "1d", 0.5, 0.0005, 0.5], ["O", "1d", 0.5, 0.5005, 0.5], ["O", "2e", -0.0213, 0.2499, 0.2478], ["O", "2e", 0.0274, 0.7575, 0.249], ["O", "2e", 0.2492, 0.7503, 0.5231], ["O", "2e", 0.2505, 0.2436, 0.0275], ["O", "2e", 0.2497, 0.7509, -0.0234], ["O", "2e", 0.2519, 0.2435, 0.4741], ["O", "2e", 0.5245, 0.2506, 0.2475], ["O", "2e", 0.4725, 0.7583, 0.2484]], "relaxed_in": "r²SCAN+U (U = 1.7 eV on Mn and 2.5 eV on Fe)", "starting_structure": "a calculated one from the Materials Project"}, "ground_state": {"method": "r²SCAN+U", "program": "dft", "energy_above_hull_meV_per_atom": 38, "magnetic_order": "ferrimagnetic", "kind_of_order_is_decided_in_this_method": false}, "notes_on_the_results": {"notes": ["In 10²¹ V/m², Vzz comes out as +1.36 (asymmetry 0.06) at Fe1 and +1.48 (asymmetry 0.47) at Fe3. That isn't given as a value, since it changes much with the k-points.", "At Mn4, a coarser mesh of k-points changes the gradient by 21%.", "At Mn5, a coarser mesh of k-points changes the gradient by 5%.", "By Löwdin's projections, Mn1's d orbitals hold 4.98 electrons, and dxy + dx²−y² − (dxz + dyz)/2 − dz² is −0.07, with z along the axis of Vzz; Mn3's d orbitals hold 4.99 electrons, and dxy + dx²−y² − (dxz + dyz)/2 − dz² is +0.06, with z along the axis of Vzz; Mn5's d orbitals hold 4.98 electrons, and dxy + dx²−y² − (dxz + dyz)/2 − dz² is −0.08, with z along the axis of Vzz. These counts move charge from anions to cations, so they compare only between sites with like neighbours, and to about 0.03 electron. A positive imbalance makes Vzz more positive, but uneven p orbitals, which aren't counted, often outweigh it.", "At Sr1, Sr2, Sr3, Ca, Fe2, O1, O2, O3, O4, O5, O6, O7, O8, O9, O10, O11, O12, O13, O14, O15 and O16, a coarser mesh of k-points may change the gradient by up to a quarter, or by 0.04 × 10²¹ V/m² where it is small.", "Where the asymmetry is near 1, Vzz's sign and axis say little.", "The remaining notes are on the crystal's structure and ground state.", "The magnetic order is undecided, since the lowest states are too close to rank with confidence.", "The electrons with a U may settle in several states, and this is the lowest that a search found in this cell.", "The crystal comes out as a metal with its U, which suits insulators: a U favours moments, and an order of charges or orbitals that would open a gap can be missed."]}, "run_times": {"this_property": ["r²SCAN+U single point with electric field gradients, 2 runs (40 atoms, spin-polarised): 4.5 min (128 k-points) and 9.2 min (250 k-points) on 16 vCPUs (Intel Xeon).", "r²SCAN+U single point (40 atoms, 200 k-points, spin-polarised): 7.2 min on 16 vCPUs (Intel Xeon).", "Together these used 5.6 vCPU-hours."]}}